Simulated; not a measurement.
{"formula": "Sc2PdGe2", "space_group": "P4/mbm", "property": "Bader charges", "method": {"name": "r²SCAN, with Bader's analysis of the density", "program": "our DFT code", "known_error": "In our tests on over 100 crystals, our DFT code's and VASP's mean charges of an element differed by 0.01 e in the median, and by about 0.3 e at most, in perchlorates, where our DFT code's match a calculation with all the electrons."}, "notes": ["A Bader charge is not an oxidation state: in a salt it's usually smaller, and in an alloy it also counts how the atoms share the space.", "Our own script averages the atoms' charges, and gives any maximum of the density on a bond between two like atoms of a non-metal or metalloid to those atoms.", "Electrons between the atoms, as in an electride, count as an atom's unless the density has a maximum there."], "structure": {"cell": {"a": 6.57, "c": 4.136}, "sites": [["Sc", "4g", 0.1694, 0.6694, 0], ["Pd", "2b", 0, 0, 0.5], ["Ge", "4h", 0.3624, 0.8624, 0.5]], "relaxed_in": "r²SCAN", "starting_structure": "a calculated one from the Alexandria database"}, "values": {"mean_charges_e": {"Sc": 1.52, "Pd": -0.99, "Ge": -1.03}, "mean_basin_volumes_Å3": {"Sc": 11.7, "Pd": 23.1, "Ge": 21.4}}, "ground_state": {"method": "r²SCAN", "program": "our DFT code", "energy_above_hull_meV_per_atom": 27, "magnetic_order": "none"}, "run_times": {"this_property": ["Our DFT code, r²SCAN single point with Bader charges (10 atoms, 504 k-points): 27 s on 4 vCPUs (AMD EPYC)."]}}